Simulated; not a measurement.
{"formula": "LaZn3Sb3", "space_group": "P6_3/mmc", "property": "Mössbauer parameters", "of": {"nucleus": "121Sb"}, "method": {"name": "r²SCAN+rVV10", "program": "dft", "known_error": "In our tests its isomer shifts missed 16 measured ones by 0.5 mm/s on average, and its quadrupole couplings missed 83 measured ones of various elements, three of them Sb's, by 10% in the median."}, "notes": ["The parameters are for atoms at rest. Velocities are for the γ ray of 37.13 keV. The coupling is eQVzz, for the ground level's tabulated quadrupole moment Q of −543 mb (Stone, IAEA, INDC(NDS)-0833, 2021). A site's number counts its element's sites in the structure's order.", "The isomer shift is against InSb, from the density at the nucleus by a straight line that is fitted to the measured shifts of 16 sites. In our tests that line put InSb itself at +0.47 mm/s, and not at zero. How well it ranks similar crystals hasn't been tested.", "Spin–orbit coupling is left out, which can move the gradients at and beside Sb. In our tests it moved some heavy elements' by next to nothing, and Bi's in Bi₂Se₃ by over half.", "The remaining notes are on the crystal's structure and ground state.", "With spin–orbit coupling a gap in r²SCAN+rVV10 is usually too narrow, so it needn't be nearer the real one than the gap without."], "caution": "The crystal's structure or ground state is in some doubt; see the notes after the results.", "values": {"sites": {"Sb1": {"isomer_shift_mm_per_s": 1.5, "quadrupole_coupling_mm_per_s": -4.11, "Vzz_1e21_V_per_m2": 9.37, "asymmetry": 0, "Vzz_axis": "along c (towards a neighbouring Zn)"}, "Sb2": {"isomer_shift_mm_per_s": 1.17, "quadrupole_coupling_mm_per_s": 3.74, "Vzz_1e21_V_per_m2": -8.52, "asymmetry": 0, "Vzz_axis": "along c"}}, "mean_isomer_shift_mm_per_s": 1.28}, "structure": {"cell": {"a": 4.463, "c": 21.882}, "sites": [["La", "2a", 0, 0, 0], ["Zn", "2c", "1/3", "2/3", 0.25], ["Zn", "4f", "1/3", "2/3", 0.6275], ["Sb", "2d", "1/3", "2/3", 0.75], ["Sb", "4f", "1/3", "2/3", 0.0896]], "relaxed_in": "r²SCAN+rVV10", "starting_structure": "a guess, made by putting other elements into another crystal's structure, and relaxing or resizing it with learned potentials"}, "ground_state": {"method": "r²SCAN+rVV10", "program": "dft", "energy_above_hull_meV_per_atom": 39, "magnetic_order": "none"}, "notes_on_the_results": {"notes": ["By Löwdin's projections, Sb1's valence shell holds 1.78 s and 4.53 p electrons, of which the p orbital along the axis of Vzz holds 1.50 electrons, and the two across it 1.51 each on average; Sb2's valence shell holds 1.67 s and 4.24 p electrons, of which the p orbital along the axis of Vzz holds 1.45 electrons, and the two across it 1.40 each on average. These counts move charge from anions to cations, so they compare only between sites with like neighbours, and to about 0.03 electron. In our tests an imbalance of under 0.2 electron followed the gradient poorly. In a few test crystals an s electron was worth about −19 mm/s of shift, and a p electron +1.", "The remaining notes are on the crystal's structure and ground state.", "Another structure of this formula, one built by analogy with a form of LaZn₃As₃, in space group Pnma, lies 21 meV per atom below the crystal.", "In r²SCAN+rVV10, a gap as narrow as this crystal's is often half the real one, or less.", "Spin–orbit coupling takes the ground state's density of states at the Fermi level from 0.00 to 0.04 per eV per atom."]}, "run_times": {"this_property": ["r²SCAN+rVV10 single point with electric field gradients (14 atoms, 162 k-points): 25 s on 4 vCPUs (AMD EPYC).", "r²SCAN+rVV10 single point (14 atoms, 162 k-points): 24 s on 4 vCPUs (AMD EPYC).", "Together these used 3.3 vCPU-minutes."]}}